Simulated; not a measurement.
{"material": "amorphous Si₃₀Zr₂₇Hf₂₄Al₁₉ oxynitride with 31% N", "nominal_atomic_percent": {"Al": 7.17, "Hf": 9.06, "N": 19.3, "O": 42.96, "Si": 11.32, "Zr": 10.19}, "how_its_cells_were_made": "The learned potential PET-MAD-S 1.6 cooled 6 melts of about 98 atoms (starting temperature 4300 to 4500 K) at 95 to 99 K/ps, with its pressure corrected to DFT's, to 45% of their starting temperature, and then to 300 K in a few ps. VASP, in r²SCAN+rVV10 without spin, then relaxed each glass's atoms and volume at 0 K. Springs kept the hot anions from pairing. So fast a quench leaves more disorder than a real glass has, and the composition may really crystallise or unmix.", "cell": "Number 1 of 6. One cell's values scatter about the glass's.", "atoms_in_the_cell": {"Al": 7, "Hf": 9, "N": 19, "O": 42, "Si": 11, "Zr": 10}, "structure": {"method": "A learned potential's quench, last relaxed in r²SCAN+rVV10 by our DFT code.", "cubic_cell_side_angstrom": 10.769, "positions_angstrom": {"Al": [[10.7, 2.01, 1.62], [5.33, 4.2, 10.65], [7.09, 5.07, 8.79], [8.63, 4.14, 4.69], [4.74, 0.95, 4.26], [2.76, 5.42, 10.62], [5.82, 4.95, 3.04]], "Hf": [[3.24, 6.82, 4.67], [4.0, 10.39, 1.2], [5.96, 9.45, 5.77], [4.11, 10.7, 8.69], [3.44, 3.17, 2.02], [7.5, 3.15, 1.46], [9.23, 3.38, 9.5], [9.62, 10.63, 9.86], [0.9, 5.92, 7.78]], "N": [[6.54, 0.19, 4.07], [0.5, 9.62, 6.49], [7.32, 4.36, 10.6], [1.76, 7.03, 3.12], [7.65, 8.3, 6.16], [7.72, 1.47, 9.55], [1.59, 6.83, 0.29], [5.45, 4.27, 8.68], [5.38, 3.65, 1.77], [2.89, 0.33, 10.37], [10.05, 7.22, 6.57], [7.73, 4.48, 3.06], [10.37, 5.1, 9.16], [7.12, 1.0, 1.45], [4.22, 5.05, 4.04], [0.66, 7.64, 8.8], [10.41, 8.89, 0.36], [8.05, 3.73, 7.92], [3.58, 3.24, 10.61]], "O": [[0.67, 10.29, 9.12], [3.95, 8.58, 0.25], [2.5, 9.02, 4.33], [7.65, 9.76, 10.27], [5.69, 9.6, 7.79], [5.36, 0.15, 10.38], [0.7, 2.12, 5.91], [6.09, 7.33, 9.55], [8.42, 9.58, 2.44], [2.66, 0.36, 7.26], [0.07, 2.0, 3.31], [4.68, 1.75, 8.06], [4.63, 2.54, 4.94], [4.65, 7.97, 5.45], [2.5, 5.24, 8.87], [9.06, 0.01, 5.0], [9.13, 7.38, 3.82], [1.53, 2.19, 0.95], [10.39, 5.87, 1.68], [10.04, 0.44, 1.15], [4.47, 5.79, 0.26], [4.24, 10.53, 5.43], [5.8, 9.44, 1.93], [3.01, 4.18, 6.38], [9.24, 9.2, 8.37], [2.22, 3.27, 4.03], [2.18, 7.01, 6.29], [7.87, 6.54, 8.06], [2.2, 9.52, 1.74], [7.01, 0.7, 6.52], [6.22, 6.58, 2.41], [8.01, 5.46, 5.64], [8.27, 7.07, 0.48], [1.88, 2.34, 8.84], [10.41, 4.19, 4.7], [3.07, 8.94, 8.41], [3.94, 1.13, 2.64], [10.16, 1.64, 8.87], [9.5, 3.01, 0.85], [8.06, 2.5, 4.95], [0.09, 9.35, 3.13], [2.17, 4.77, 1.58]], "Si": [[7.0, 10.44, 2.48], [9.93, 9.67, 1.76], [8.39, 6.75, 6.49], [6.93, 0.47, 10.62], [1.64, 8.72, 3.02], [7.77, 0.96, 5.1], [1.25, 6.13, 1.8], [10.57, 8.52, 7.62], [2.41, 1.97, 10.34], [0.6, 2.91, 4.51], [3.58, 3.76, 4.93]], "Zr": [[5.58, 7.48, 0.64], [1.81, 8.85, 10.23], [6.74, 2.26, 7.92], [7.23, 8.52, 8.53], [9.62, 8.87, 5.02], [10.18, 6.75, 10.46], [0.79, 0.96, 7.51], [3.65, 3.58, 8.23], [8.38, 6.36, 2.36], [2.61, 9.27, 6.39]]}}, "density": {"method": "The volume that VASP's r²SCAN+rVV10 gave after the learned potential's quench.", "known_error": "It was 4% from the measured density (root mean square) in 45 oxide glasses and dense films.", "g_per_cm3": 5.26}, "thermal_conductivity": {"method": "Calculated by the harmonic theory of Allen and Feldman, in r²SCAN+rVV10 without spin, by our plane-wave PAW DFT code. That relaxed the cell's atoms again at its volume, to 0.003 eV/Å, and found its force constants by perturbation theory, at 500 eV and Γ. They were interpolated to 4×4×4 wavevectors, with the long-ranged forces of the Born charges. A mode's diffusivity sums its couplings to the others by the heat flux, and we gave that sum's delta function a Gaussian's standard deviation of 1.4 meV, which is four spacings of the lower half of the modes. The modes have Bose–Einstein statistics, and the structure is frozen at every temperature. Anharmonicity, the long free paths of sound waves, any electrons' heat and a film's interfaces are left out.", "known_error": "It usually reads low, and it failed its check on films. For about 55 bulk oxide glasses at room temperature, it gave a median 0.8 of the measured value, and 0.65 to 1.1 for eight in ten. About a quarter of those were measured as diffusivities, which we multiplied by our own heat capacities. For 19 oxide and nitride films the median was 0.8 too, but that range was 0.5 to 1.6, and it predicted the changes between one laboratory's films no better than assuming none. In–Zn and In–Ga–Zn oxides read 0.45 to 0.75, and no oxide of Hf or Zr could be checked. Other temperatures are nearly unchecked, and the cold values can be much lower still, as Si₃N₄'s was at 100 K.", "at_300_k_w_per_m_k": 0.763, "along_x_y_and_z_at_300_k_w_per_m_k": [0.803, 0.77, 0.717], "by_temperature_w_per_m_k": {"100 K": 0.361, "150 K": 0.508, "200 K": 0.619, "250 K": 0.701, "300 K": 0.763, "400 K": 0.845, "500 K": 0.893, "600 K": 0.923}}, "dielectric_response": {"method": "Perturbation theory in r²SCAN+rVV10 by our DFT code, on a shifted 2×2×2 mesh, with the ions' part from the harmonic modes at Γ. One soft mode can dominate that part in a cell.", "known_error": "These weren't themselves checked against measurements. In 356 oxide cells both constants were a median 2% above those of a method in VASP, whose static constant erred by about 25% against measured oxides. That one was 1.6 to 1.8 times too high for five of nine films with much La or Zr, and only 0.4 to 0.6 of the four highest measured constants, those of Nb₂O₅, SrTa₂O₆, LaLuO₃ and a bismuth borate.", "electronic_dielectric_constant": 4.16, "static_dielectric_constant": 14.7, "mean_born_charges_e": {"Al": 2.85, "Hf": 4.65, "N": -2.62, "O": -2.29, "Si": 3.33, "Zr": 4.76}}, "run_times": ["r²SCAN+rVV10 relaxation, perturbation theory with a field and Allen–Feldman sums in our DFT code (98 atoms): 493 s on 16 vCPUs (AMD EPYC)."]}